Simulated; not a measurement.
{"formula": "Ho2Zn17", "space_group": "R-3m", "property": "surface energy and work function", "of": {"face": "(1 0 -1 1)", "terminations": ["Zn, with 4 Zn at 0.65 Å beneath it as cut", "Zn, with 2 Zn at 0.89 Å beneath it as cut"]}, "method": {"name": "r²SCAN on a slab", "program": "our DFT code", "known_error": "In our r²SCAN tests, work functions were 0.2 eV too low on average and up to 0.7 (37 faces of 16 crystals), and five elements' mean surface energies within 21% of measurement; compounds' are untested."}, "notes": ["The surface stress is rough: in our test on one face of a metal, it went from 0.8 to 1.9 N/m with the mesh and the thickness.", "The cut breaks 45.2 Zn–Zn (2.54 to 2.92 Å) and 15.8 Ho–Zn (3.05 to 3.35 Å) bonds per nm², for the two new faces together.", "The slab's two sides differ, so its energy and stress are their means, and any pair of numbers is in the order of the terminations.", "The slab is bare and stoichiometric. A learned potential (PET-OMat) chose its cut and starting positions, from which r²SCAN relaxed it, with its middle held. A reconstruction may have been missed, and no other thickness was tried.", "The remaining notes are on the crystal's structure and ground state.", "Ho is calculated as trivalent, with its 4f electrons held in the core, so their moment and levels are left out. Its PAW file is pslibrary's, regenerated with an added f projector that was set by agreement with VASP."], "structure": {"cell": {"a": 8.827, "c": 12.944}, "sites": [["Ho", "6c", 0, 0, 0.335], ["Zn", "6c", 0, 0, 0.0994], ["Zn", "9d", 0.5, 0, 0.5], ["Zn", "18f", 0.2967, 0, 0], ["Zn", "18h", 0.1622, 0.8378, 0.4862]], "relaxed_in": "r²SCAN", "starting_structure": "a measured one from the Crystallography Open Database", "slab": {"atoms": 38, "thickness_A": 13.2, "surface_cell": {"a": 6.68, "b": 6.68, "gamma": 97.3}}}, "values": {"mean_surface_energy_J_per_m2": 1.27, "work_function_eV": [4.44, 4.25], "mean_tensile_surface_stress_averaged_over_directions_N_per_m": 1.2, "outer_atoms_move_out_from_slab_middle_A": [{"Zn": -0.28}, {"Zn": -0.39}]}, "ground_state": {"method": "r²SCAN", "program": "our DFT code", "energy_above_hull_meV_per_atom": 0, "magnetic_order_without_4f_moments": "none"}, "notes_on_the_results": {"notes": ["Another cut of this face gives 1.28 J/m².", "Another cut of this face gives 1.28 J/m², as the mean of its two sides."]}, "run_times": {"this_property": ["The learned potential PET-OMat, first guess at the structure, which DFT may not use (19 atoms): 12 s on 4 vCPUs (AMD EPYC).", "The learned potential PET-OMat, screening and relaxations of candidate slabs, 3 runs (at most 112 atoms): from 38 s (1 face) to 5.3 min (12 faces) on 16 vCPUs, summing to 8.1 min.", "Our DFT code, r²SCAN relaxation in a fixed cell, 7 runs (cell with vacuum): from 1.8 min (38 atoms, 36 k-points, 5 steps) to 4.4 min (57 atoms, 30 k-points, 5 steps) on 16 vCPUs (Intel Xeon), summing to 19 min.", "Our DFT code, r²SCAN single point, 11 runs: from 83 s (57 atoms, 49 k-points, cell with vacuum) to 6.1 min (76 atoms, 45 k-points, cell with vacuum) on 16 vCPUs (Intel Xeon), summing to 31 min.", "Together these used 15 vCPU-hours.", "These runs were for 7 cuts of its faces together."]}}